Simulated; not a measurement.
{"formula": "YZrIrO6", "space_group": "P-31c", "property": "a calculation that gave no result", "of": {"calculation": "magnetocrystalline anisotropy", "settings": {"functional": "r2SCAN", "self-consistent": false}}, "method": {"name": "magnetocrystalline anisotropy, for the crystal as relaxed in r²SCAN", "program": "dft"}, "notes": ["The remaining notes are on the crystal's structure and ground state.", "The magnetic orders were compared without spin–orbit coupling, which is strong on Ir, and can change which is lowest.", "r²SCAN can choose the wrong magnetic order, or give one to a crystal that really has none."], "caution": "The crystal's structure or ground state is in some doubt; see the notes after the results.", "structure": {"cell": {"a": 5.265, "c": 9.784}, "sites": [["Y", "2b", 0, 0, 0], ["Zr", "2c", "1/3", "2/3", 0.25], ["Ir", "2d", "2/3", "1/3", 0.25], ["O", "12i", 0.0187, 0.3609, 0.6371]], "relaxed_in": "r²SCAN", "starting_structure": "a calculated one from the Alexandria database"}, "ground_state": {"method": "r²SCAN", "program": "dft", "energy_above_hull_meV_per_atom": 103, "magnetic_order": "antiferromagnetic"}, "notes_on_the_results": {"notes": ["The anisotropy is not settled, since second variation couldn't be solved, and self-consistent runs alone aren't made for an order of so low a symmetry. The finest k-mesh has 75 points, with a smearing of 0.05 eV.", "The remaining notes are on the crystal's structure and ground state.", "A distortion to a lower symmetry strains the crystal by up to 0.7% and shifts atoms by up to 0.08 Å, which is averaged out in the structure that is given.", "Without a U, the gap in r²SCAN of a compound with moments on an open d shell can be several times too narrow.", "By the formula's charges, its Ir has four 5d electrons, and in an octahedron spin–orbit coupling usually leaves such an ion with no moment (J = 0). So the real crystal may well have no moments on Ir, and no order of them. In our tests K₂OsBr₆ and Ba₂YIrO₆ kept their moments even with the coupling, though both are really non-magnetic (Warzanowski et al., doi:10.1103/PhysRevB.108.125120, 2023; and Hammerath et al., arXiv:1707.06027, 2017)."]}, "run_times": {"this_calculation": ["r²SCAN single point with force-theorem magnetic anisotropy, stopped by an error (18 atoms, 75 k-points, spin-polarised): 66 s on 16 vCPUs (AMD EPYC).", "r²SCAN single point (18 atoms, 75 k-points, spin-polarised): 24 s on 16 vCPUs (AMD EPYC).", "pymatgen, Ewald sums of magnetic dipoles: 1 s on 4 vCPUs (AMD EPYC).", "Together these used 24 vCPU-minutes."]}}